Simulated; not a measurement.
{"formula": "ScMnNiSi2", "space_group": "I-4m2", "property": "Bader charges", "method": {"name": "r²SCAN, with Bader's analysis of the density", "program": "our DFT code", "known_error": "In our tests on over 100 crystals, our DFT code's and VASP's mean charges of an element differed by 0.01 e in the median, and by about 0.3 e at most, in perchlorates, where our DFT code's match a calculation with all the electrons."}, "notes": ["A Bader charge is not an oxidation state: in a salt it's usually smaller, and in an alloy it also counts how the atoms share the space.", "Our own script averages the atoms' charges, and gives any maximum of the density on a bond between two like atoms of a non-metal or metalloid to those atoms.", "Electrons between the atoms, as in an electride, count as an atom's unless the density has a maximum there.", "The remaining notes are on the crystal's structure and ground state.", "r²SCAN can give a metal moments that are too large, or that the real one lacks, and can choose the wrong order."], "caution": "The crystal's structure or ground state is in some doubt; see the notes after the results.", "values": {"mean_charges_e": {"Sc": 1.61, "Mn": 0.34, "Ni": -0.55, "Si": -0.7}, "mean_basin_volumes_Å3": {"Sc": 11.2, "Mn": 12.3, "Ni": 14.2, "Si": 17.6}}, "structure": {"cell": {"a": 3.793, "c": 10.13}, "sites": [["Sc", "2a", 0, 0, 0], ["Mn", "2c", 0, 0.5, 0.25], ["Ni", "2d", 0, 0.5, 0.75], ["Si", "4e", 0, 0, 0.3863]], "relaxed_in": "r²SCAN", "starting_structure": "a calculated one from the Open Quantum Materials Database"}, "ground_state": {"method": "r²SCAN", "program": "our DFT code", "energy_above_hull_meV_per_atom": 42, "magnetic_order": "antiferromagnetic"}, "notes_on_the_results": {"notes": ["The remaining notes are on the crystal's structure and ground state.", "In its magnetic order, a distortion strains the crystal by up to 0.5%, which is averaged out in the structure that is given."]}, "run_times": {"this_property": ["Our DFT code, r²SCAN single point with Bader charges (20 atoms, 576 k-points, spin-polarised): 94 s on 16 vCPUs (AMD EPYC)."]}}